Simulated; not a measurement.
{"formula": "Zr2AgAu", "space_group": "P4mm", "property": "Mössbauer parameters", "of": {"nucleus": "197Au"}, "method": {"name": "r²SCAN", "program": "dft", "known_error": "Those of linear gold(I) were 11 to 38% too small, and those of square-planar gold(III) up to 1.9 mm/s off, most of all where the measured one is near zero."}, "notes": ["Spin–orbit coupling is left out, which can move the gradients at and beside Au. In our tests it moved some heavy elements' by next to nothing, and Bi's in Bi₂Se₃ by over half.", "The line was fitted to shifts from −1.47 to +2.45 mm/s, so one outside that range may be further off."], "values": {"sites": {"Au": {"isomer_shift_mm_per_s": null, "quadrupole_splitting_mm_per_s": -1.9, "Vzz_1e21_V_per_m2": -17.9, "asymmetry": 0, "Vzz_axis": "along c (towards a neighbouring Zr)"}}}, "structure": {"cell": {"a": 3.512, "c": 6.464}, "sites": [["Zr", "1a", 0, 0, 0], ["Zr", "1b", 0.5, 0.5, 0.2954], ["Ag", "1a", 0, 0, 0.5334], ["Au", "1b", 0.5, 0.5, 0.7727]], "relaxed_in": "r²SCAN", "starting_structure": "a calculated one from the Open Quantum Materials Database"}, "ground_state": {"method": "r²SCAN", "program": "dft", "energy_above_hull_meV_per_atom": 0, "magnetic_order": "none"}, "notes_on_the_results": {"notes": ["The parameters are for atoms at rest. Velocities are for the γ ray of 77.3 keV. The splitting has the sign of eQVzz, for the ground level's tabulated quadrupole moment Q of +547 mb (Stone, IAEA, INDC(NDS)-0833, 2021).", "At Au the isomer shift comes out as +5.15 mm/s.", "By Löwdin's projections in the DFT code, Au's d orbitals hold 9.59 electrons, and dxy + dx²−y² − (dxz + dyz)/2 − dz² is +0.03, with z along the axis of Vzz. These counts move charge from anions to cations, so they compare only between sites with like neighbours, and to about 0.03 electron. A positive imbalance makes Vzz more positive, but uneven p orbitals, which aren't counted, often outweigh it.", "The isomer shift is against a source in Pt, from the density at the nucleus by a straight line that is fitted to the measured shifts of 12 sites. It misses those by nearly a fifth of their range, so the shift isn't given as a value."]}, "run_times": {"this_property": ["r²SCAN single point with electric field gradients (4 atoms, 12,288 k-points): 81 s on 4 vCPUs (Intel Xeon).", "r²SCAN single point with electric field gradients on a coarser k-mesh as a check (4 atoms, 5,054 k-points): 38 s on 4 vCPUs (Intel Xeon).", "r²SCAN single point (4 atoms, 2,700 k-points): 32 s on 4 vCPUs (AMD EPYC).", "Together these used 10 vCPU-minutes."]}}